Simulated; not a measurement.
{"series": "A molecule breaks one of a surface atom's bonds (the etchant: Cl₂; the proton's relay: none; the surface: Si(100)-(2×1), with one H on each dimer atom; the site: 1; the atom's end groups at first: Cl; the kind of bond: one to the solid; the earlier steps' gas: HCl)", "what_changes": "the number of earlier steps on that atom, and where an atom has unlike bonds the one that breaks", "about": "These values are gathered from the members' own records, and the series may have further members that aren't given here. A pair of members is compared in the methods that have both. The methods disagree on it if two put it in opposite orders, each by more than any stated margin, and it's otherwise too close to tell if one is within that margin. Signs are counted likewise. A percentage is null where the mean size is within the margin. Agreement between methods doesn't show that they're right.", "quantities": [{"quantity": "the reaction energy, in eV", "methods_and_checks": [{"for": ["0, (*Si)₂(*SiH)SiCl, bond to *Si (a back bond)", "1, (*Si)₂SiCl₂, bond to *Si (a back bond)", "2, (*Si)SiCl₃, bond to *Si (a back bond)"], "about": "Plane-wave PAW DFT on slabs in the DFT code, with no zero-point terms. A learned potential proposed the structures, r²SCAN+rVV10 converged them, and any other method is a single point on those. Where 17 saddles from the same search were set against experiments, mostly for small molecules on silicon and metals, r²SCAN+rVV10's energy from the gas was off by 0.38 eV on average (70% of their mean size), and too low in 16. Against seven measured activation energies of eliminations from silanes, halodisilanes and germanes in the gas, r²SCAN+rVV10 with zero-point terms was off by 0.18 eV on average (8%), and missed our mark on the changes between like reactions (0.28 eV off, or about 100% of their mean size). On those molecules ωB97M-V (7%) and CCSD(T) (5%) met our marks. The highest step of one atom's removal didn't predict the measured activation energies of eight whole etches of Si and SiO₂, and missed our mark. Three of those, all by halogens or their atoms, had a stage for which no path to a stable product was found, and the other five were off by 0.8 eV on average (about 80%). RPBE has no dispersion term, so can put a state that dispersion binds, as it does a large adsorbed molecule, far too high. The methods' agreement is therefore also counted without it."}, {"for": ["0, (*Si)₂(*SiH)SiCl, bond to *SiH (a dimer bond)"], "about": "Plane-wave PAW DFT on slabs in the DFT code, with no zero-point terms. A learned potential proposed the structures, r²SCAN+rVV10 converged them, and any other method is a single point on those. Where 17 saddles from the same search were set against experiments, mostly for small molecules on silicon and metals, r²SCAN+rVV10's energy from the gas was off by 0.38 eV on average (70% of their mean size), and too low in 16. Against seven measured activation energies of eliminations from silanes, halodisilanes and germanes in the gas, r²SCAN+rVV10 with zero-point terms was off by 0.18 eV on average (8%), and missed our mark on the changes between like reactions (0.28 eV off, or about 100% of their mean size). On those molecules ωB97M-V (7%) and CCSD(T) (5%) met our marks. The highest step of one atom's removal didn't predict the measured activation energies of eight whole etches of Si and SiO₂, and missed our mark. Three of those, all by halogens or their atoms, had a stage for which no path to a stable product was found, and the other five were off by 0.8 eV on average (about 80%). RPBE has no dispersion term, so can put a state that dispersion binds, as it does a large adsorbed molecule, far too high. The methods' agreement is therefore also counted without it. A value “on a cluster” is a hybrid's on the slab, corrected to the named method on a cluster that is cut from it, and so isn't independent of that hybrid's."}], "members": [{"member": "0, (*Si)₂(*SiH)SiCl, bond to *Si (a back bond)", "note": "Its own record lists a doubt. A search for the etchant's first reaction there has a record of its own.", "r²SCAN+rVV10": -1.91, "HSE06-D3(BJ)": -1.83, "rev-vdW-DF2": -1.78, "RPBE": -0.83, "ωB97M-V": -2.03}, {"member": "0, (*Si)₂(*SiH)SiCl, bond to *SiH (a dimer bond)", "note": "Its own record lists a doubt. A search for the etchant's first reaction there has a record of its own.", "r²SCAN+rVV10": -3.4, "CCSD(T) on a cluster": -3.46, "HSE06-D3(BJ)": -3.41, "rev-vdW-DF2": -3.13, "RPBE": -2.26, "ωB97M-V on a cluster": -3.55}, {"member": "1, (*Si)₂SiCl₂, bond to *Si (a back bond)", "note": "Its own record lists a doubt. A search for the etchant's first reaction there has a record of its own. It's to the lowest product found. The first search's product gives -2.18 eV in r²SCAN+rVV10.", "r²SCAN+rVV10": -2.53, "HSE06-D3(BJ)": -2.45, "rev-vdW-DF2": -2.31, "RPBE": -1.46, "ωB97M-V": -2.68}, {"member": "2, (*Si)SiCl₃, bond to *Si (a back bond)", "note": "Its own record lists a doubt. A search for the etchant's first reaction there has a record of its own. Earlier steps left its group in a pit, and the value includes the relief of any strain there. It's to the lowest product found.", "r²SCAN+rVV10": -3.4, "HSE06-D3(BJ)": -3.06, "rev-vdW-DF2": -3.08, "RPBE": -3.76, "ωB97M-V": -3.26}], "agreement": {"margin": 0.03, "all methods but RPBE and CCSD(T) on a cluster and ωB97M-V on a cluster": {"on_each_member's_sign": {"agree": 4, "disagree": 0}, "on_each_pair's_order": {"agree": 5, "disagree": 0, "too_close_to_tell": 1}}, "all methods": {"on_each_member's_sign": {"agree": 4, "disagree": 0}, "on_each_pair's_order": {"agree": 5, "disagree": 1}}, "HSE06-D3(BJ) against r²SCAN+rVV10": {"on_each_member's_sign": {"agree": 4, "disagree": 0}, "on_each_pair's_order": {"agree": 5, "disagree": 0, "too_close_to_tell": 1}, "mean_difference": 0.122, "mean_absolute_difference_as_percent_of_the_mean_size": 4.5, "mean_absolute_difference_in_changes_between_members_as_percent_of_their_mean_size": 19.7}, "rev-vdW-DF2 against r²SCAN+rVV10": {"on_each_member's_sign": {"agree": 4, "disagree": 0}, "on_each_pair's_order": {"agree": 5, "disagree": 0, "too_close_to_tell": 1}, "mean_difference": 0.235, "mean_absolute_difference_as_percent_of_the_mean_size": 8.4, "mean_absolute_difference_in_changes_between_members_as_percent_of_their_mean_size": 11.6}, "ωB97M-V against r²SCAN+rVV10": {"on_each_member's_sign": {"agree": 3, "disagree": 0}, "on_each_pair's_order": {"agree": 3, "disagree": 0}, "mean_difference": -0.0433, "mean_absolute_difference_as_percent_of_the_mean_size": 5.2, "mean_absolute_difference_in_changes_between_members_as_percent_of_their_mean_size": 19.5}, "RPBE against r²SCAN+rVV10": {"on_each_member's_sign": {"agree": 4, "disagree": 0}, "on_each_pair's_order": {"agree": 5, "disagree": 0, "too_close_to_tell": 1}, "mean_difference": 0.733, "mean_absolute_difference_as_percent_of_the_mean_size": 32.5, "mean_absolute_difference_in_changes_between_members_as_percent_of_their_mean_size": 84.5}}}, {"quantity": "the adsorption energy, in eV", "methods_and_checks": [{"for": ["0, (*Si)₂(*SiH)SiCl, bond to *SiH (a dimer bond)"], "about": "Plane-wave PAW DFT on slabs in the DFT code, with no zero-point terms. A learned potential proposed the structures, r²SCAN+rVV10 converged them, and any other method is a single point on those. Where 17 saddles from the same search were set against experiments, mostly for small molecules on silicon and metals, r²SCAN+rVV10's energy from the gas was off by 0.38 eV on average (70% of their mean size), and too low in 16. Against seven measured activation energies of eliminations from silanes, halodisilanes and germanes in the gas, r²SCAN+rVV10 with zero-point terms was off by 0.18 eV on average (8%), and missed our mark on the changes between like reactions (0.28 eV off, or about 100% of their mean size). On those molecules ωB97M-V (7%) and CCSD(T) (5%) met our marks. The highest step of one atom's removal didn't predict the measured activation energies of eight whole etches of Si and SiO₂, and missed our mark. Three of those, all by halogens or their atoms, had a stage for which no path to a stable product was found, and the other five were off by 0.8 eV on average (about 80%). RPBE has no dispersion term, so can put a state that dispersion binds, as it does a large adsorbed molecule, far too high. The methods' agreement is therefore also counted without it. A value “on a cluster” is a hybrid's on the slab, corrected to the named method on a cluster that is cut from it, and so isn't independent of that hybrid's."}, {"for": ["1, (*Si)₂SiCl₂, bond to *Si (a back bond)", "2, (*Si)SiCl₃, bond to *Si (a back bond)"], "about": "Plane-wave PAW DFT on slabs in the DFT code, with no zero-point terms. A learned potential proposed the structures, r²SCAN+rVV10 converged them, and any other method is a single point on those. Where 17 saddles from the same search were set against experiments, mostly for small molecules on silicon and metals, r²SCAN+rVV10's energy from the gas was off by 0.38 eV on average (70% of their mean size), and too low in 16. Against seven measured activation energies of eliminations from silanes, halodisilanes and germanes in the gas, r²SCAN+rVV10 with zero-point terms was off by 0.18 eV on average (8%), and missed our mark on the changes between like reactions (0.28 eV off, or about 100% of their mean size). On those molecules ωB97M-V (7%) and CCSD(T) (5%) met our marks. The highest step of one atom's removal didn't predict the measured activation energies of eight whole etches of Si and SiO₂, and missed our mark. Three of those, all by halogens or their atoms, had a stage for which no path to a stable product was found, and the other five were off by 0.8 eV on average (about 80%). RPBE has no dispersion term, so can put a state that dispersion binds, as it does a large adsorbed molecule, far too high. The methods' agreement is therefore also counted without it."}], "members": [{"member": "0, (*Si)₂(*SiH)SiCl, bond to *SiH (a dimer bond)", "note": "Its own record lists a doubt. A search for the etchant's first reaction there has a record of its own.", "r²SCAN+rVV10": -0.26, "CCSD(T) on a cluster": -0.29, "HSE06-D3(BJ)": -0.3, "rev-vdW-DF2": -0.29, "RPBE": 0.12, "ωB97M-V on a cluster": -0.28}, {"member": "1, (*Si)₂SiCl₂, bond to *Si (a back bond)", "note": "Its own record lists a doubt. A search for the etchant's first reaction there has a record of its own.", "r²SCAN+rVV10": -0.28, "HSE06-D3(BJ)": -0.31, "rev-vdW-DF2": -0.29, "RPBE": 0.14, "ωB97M-V": -0.24}, {"member": "2, (*Si)SiCl₃, bond to *Si (a back bond)", "note": "Its own record lists a doubt. A search for the etchant's first reaction there has a record of its own. Earlier steps left its group in a pit, and the value includes the relief of any strain there. In its product one of the etchant's halogens bridges two atoms.", "r²SCAN+rVV10": -0.27, "HSE06-D3(BJ)": -0.29, "rev-vdW-DF2": -0.27, "RPBE": 0.17, "ωB97M-V": -0.24}], "agreement": {"margin": 0.03, "all methods but CCSD(T) on a cluster and RPBE and ωB97M-V on a cluster": {"on_each_member's_sign": {"agree": 3, "disagree": 0}, "on_each_pair's_order": {"agree": 0, "disagree": 0, "too_close_to_tell": 3}}, "all methods": {"on_each_member's_sign": {"agree": 0, "disagree": 3}, "on_each_pair's_order": {"agree": 0, "disagree": 0, "too_close_to_tell": 3}}, "HSE06-D3(BJ) against r²SCAN+rVV10": {"on_each_member's_sign": {"agree": 3, "disagree": 0}, "on_each_pair's_order": {"agree": 0, "disagree": 0, "too_close_to_tell": 3}, "mean_difference": -0.03, "mean_absolute_difference_as_percent_of_the_mean_size": 11.1, "mean_absolute_difference_in_changes_between_members_as_percent_of_their_mean_size": null}, "rev-vdW-DF2 against r²SCAN+rVV10": {"on_each_member's_sign": {"agree": 3, "disagree": 0}, "on_each_pair's_order": {"agree": 0, "disagree": 0, "too_close_to_tell": 3}, "mean_difference": -0.0133, "mean_absolute_difference_as_percent_of_the_mean_size": 4.9, "mean_absolute_difference_in_changes_between_members_as_percent_of_their_mean_size": null}, "ωB97M-V against r²SCAN+rVV10": {"on_each_member's_sign": {"agree": 2, "disagree": 0}, "on_each_pair's_order": {"agree": 0, "disagree": 0, "too_close_to_tell": 1}, "mean_difference": 0.035, "mean_absolute_difference_as_percent_of_the_mean_size": 12.7, "mean_absolute_difference_in_changes_between_members_as_percent_of_their_mean_size": null}, "RPBE against r²SCAN+rVV10": {"on_each_member's_sign": {"agree": 0, "disagree": 3}, "on_each_pair's_order": {"agree": 0, "disagree": 0, "too_close_to_tell": 3}, "mean_difference": 0.413, "mean_absolute_difference_as_percent_of_the_mean_size": 153.1, "mean_absolute_difference_in_changes_between_members_as_percent_of_their_mean_size": null}}}]}